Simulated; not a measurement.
{"formula": "CeCo(PO4)2", "space_group": "C2/m", "property": "band gap", "method": {"name": "HSE06, without phonons or spin–orbit coupling", "program": "dft", "known_error": "In our tests on 44 magnetic insulators of 3d metals, HSE06 missed the measured gap, mostly an edge of absorption, by 0.7 eV on average, and was usually too wide."}, "notes": ["Whether the gap is direct is judged in the zone of the magnetic cell, which is twice as large as the crystal's primitive cell and folds its bands.", "The remaining notes are on the crystal's structure and ground state.", "r²SCAN+U can choose the wrong magnetic order, or give one to a crystal that really has none.", "With a U, an order of the d orbitals can distort a crystal far more than it really does."], "caution": "The crystal's structure or ground state is in some doubt; see the notes after the results.", "values": {"band_gap_eV": 1.52, "gap_type": "indirect", "least_direct_gap_eV": 1.56, "sizes_of_the_largest_moments_within_atomic_spheres_μB": {"Co": 2.67}}, "structure": {"cell": {"a": 8.819, "b": 5.12, "c": 6.601, "beta": 90.73}, "sites": [["Ce", "2a", 0, 0, 0], ["Co", "2c", 0, 0, 0.5], ["P", "4i", 0.3344, 0, 0.2121], ["O", "4i", 0.17, 0, 0.2841], ["O", "4i", 0.332, 0, 0.9805], ["O", "8j", 0.0819, 0.2535, 0.7162]], "relaxed_in": "r²SCAN+U (U = 1 eV on Ce and 2.3 eV on Co)", "starting_structure": "a calculated one from the Alexandria database"}, "ground_state": {"method": "r²SCAN+U", "program": "dft", "energy_above_hull_meV_per_atom": 52, "band_gap_eV": 0.68, "magnetic_order": "antiferromagnetic", "kind_of_order_is_decided_in_this_method": false}, "notes_on_the_results": {"notes": ["The remaining notes are on the crystal's structure and ground state.", "The crystal's relaxation began in space group P-3m1 with 12 atoms in the primitive cell, and didn't keep that symmetry.", "The magnetic order is undecided, since the lowest states are too close to rank with confidence.", "The gap depends on the order: in r²SCAN+U and on the same k-points, another state, with a net moment of 3.0 μB per formula unit, has a gap that is 0.07 eV narrower."]}, "run_times": {"this_property": ["HSE06 single point with band energies (24 atoms, 24 k-points, bands at 5 k-points, spin-polarised): 16 min on 16 vCPUs (Intel Xeon)."]}}